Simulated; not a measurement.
{"series": "La on Bi's site in different crystals", "what_changes": "the host, in order of its band gap", "about": "These values are gathered from the members' own records, and the series may have further members that aren't given here. A pair of members is compared in the methods that have both. The methods disagree on it if two put it in opposite orders, each by more than any stated margin, and it's otherwise too close to tell if one is within that margin. Signs are counted likewise. A percentage is null where the mean size is within the margin. Agreement between methods doesn't show that they're right.", "quantities": [{"quantity": "formation energy from the elements at 0 K, with the Fermi level in mid-gap, in eV", "methods_and_checks": ["The guest comes from its element at 0 K, and any atom that it replaces returns to its own, so no compound limits their chemical potentials. The Fermi level is in the middle of HSE06's gap, and each method has its own lowest charge there. The elements have r²SCAN's structures and magnetic orders in each method, but for weak moments and moves worth under 0.05 eV, and any change that r²SCAN found in a larger supercell is added in each. Unless it's noted otherwise, the r²SCAN and rev-vdW-DF2 values are VASP's, shifted by our DFT code's difference from it on single points in r²SCAN. The HSE06 value comes from the same code and supercells as its levels, with no dispersion forces. The rev-vdW-DF2 value comes from single points in VASP on r²SCAN's structures and spins, at each charge within 0.5 eV of the lowest in r²SCAN. HSE06's and rev-vdW-DF2's formation energies haven't been checked against measurements."], "members": [{"member": "BiSbTe3 (P2/m)", "note": "HSE06's value rests on elemental La, and a hybrid is poorly suited to a metal with partly filled d bands.", "r²SCAN+rVV10": -3.4, "HSE06": -3.49, "rev-vdW-DF2": -2.88}, {"member": "Bi2Se3 (R-3m)", "note": "HSE06's value rests on elemental La, and a hybrid is poorly suited to a metal with partly filled d bands.", "r²SCAN+rVV10": -4.26, "HSE06": -4.34, "rev-vdW-DF2": -3.73}, {"member": "Bi2Te3 (R-3m)", "note": "HSE06's value rests on elemental La, and a hybrid is poorly suited to a metal with partly filled d bands.", "r²SCAN+rVV10": -3.46, "HSE06": -3.55, "rev-vdW-DF2": -2.89}, {"member": "SrBi2Ta2O9 (Cmc2_1)", "note": "HSE06's value rests on elemental La, and a hybrid is poorly suited to a metal with partly filled d bands.", "r²SCAN": -6.15, "HSE06": -6.18, "rev-vdW-DF2": -5.75}], "agreement": {"margin": 0.1, "all methods": {"on_each_member's_sign": {"agree": 4, "disagree": 0}, "on_each_pair's_order": {"agree": 5, "disagree": 0, "too_close_to_tell": 1}}, "rev-vdW-DF2 against HSE06": {"on_each_member's_sign": {"agree": 4, "disagree": 0}, "on_each_pair's_order": {"agree": 5, "disagree": 0, "too_close_to_tell": 1}, "mean_difference": 0.577, "mean_absolute_difference_as_percent_of_the_mean_size": 13.2, "mean_absolute_difference_in_changes_between_members_as_percent_of_their_mean_size": 7.8}, "r²SCAN+rVV10 against HSE06": {"on_each_member's_sign": {"agree": 3, "disagree": 0}, "on_each_pair's_order": {"agree": 2, "disagree": 0, "too_close_to_tell": 1}, "mean_difference": 0.0867, "mean_absolute_difference_as_percent_of_the_mean_size": 2.3, "mean_absolute_difference_in_changes_between_members_as_percent_of_their_mean_size": 1.2}}}]}